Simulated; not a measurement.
{"formula": "BaSnTe3", "space_group": "C2/m", "property": "spin–orbit splittings at the band edges", "method": {"name": "r²SCAN with spin–orbit coupling", "program": "dft", "known_error": "In our tests on 11 semiconductors with no atom heavier than tellurium, r²SCAN's split-off energies were typically 5% under the measured ones (in Carrier and Wei, arXiv:cond-mat/0403409), while its gaps are usually too narrow, and its spin splittings have had only one test against measurement (Sakano et al., arXiv:1205.3005)."}, "notes": ["The bands, and so the gap, were made self-consistent with spin–orbit coupling, with no atom moved.", "The crystal has an inversion, which with time reversal keeps every level twofold, so no band's spins are split.", "The remaining notes are on the crystal's structure and ground state.", "Without spin–orbit coupling, a narrow gap in r²SCAN+rVV10 of a compound of Sb, Te, Hg or Tl can be too wide as well as too narrow."], "structure": {"cell": {"a": 13.956, "b": 10.715, "c": 5.178, "beta": 90.73}, "sites": [["Ba", "4i", 0.2132, 0, 0.7853], ["Sn", "4g", 0, 0.3204, 0], ["Te", "4i", 0.3934, 0, 0.2721], ["Te", "8j", 0.1427, 0.2099, 0.2839]], "relaxed_in": "r²SCAN+rVV10", "starting_structure": "a calculated one from the Alexandria database"}, "values": {"r²SCAN_gap_without_the_coupling_eV": 0.71, "r²SCAN_gap_with_the_coupling_eV": 0.63, "valence_top_at": "Γ", "conduction_bottom_at": "Γ", "valence_spin_splitting_meV": 0, "valence_spin_splitting_coefficient_α_eV_Å": 0, "conduction_spin_splitting_meV": 0, "conduction_spin_splitting_coefficient_α_eV_Å": 0}, "ground_state": {"method": "r²SCAN+rVV10", "program": "dft", "energy_above_hull_meV_per_atom": 97, "magnetic_order": "none"}, "notes_on_the_results": {"notes": ["Without the coupling, neither edge is a threefold level that lies clear of the other bands, so no split-off energy is given."]}, "run_times": {"this_property": ["r²SCAN single point, 2 runs (10 atoms): 16 s (30 k-points) and 21 s (120 k-points) on 4 vCPUs (AMD EPYC).", "r²SCAN single point with band energies (10 atoms, 54 k-points, bands at 104 k-points): 16 s on 16 vCPUs (AMD EPYC).", "r²SCAN single point with band energies (10 atoms, 54 k-points, bands at 25 k-points): 24 s on 4 vCPUs (AMD EPYC).", "r²SCAN+SOC single point with band energies (10 atoms, 45 k-points, with a search for the band edges over many further k-points): 18 s on 16 vCPUs (AMD EPYC).", "Together these used 13 vCPU-minutes."]}}